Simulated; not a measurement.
{"formula": "PrZnSbO", "space_group": "P4/nmm", "property": "surface energy and band edges", "of": {"face": "(1 0 2)", "termination": "ZnO, with Sb at 0.45 Å beneath it as cut"}, "method": {"name": "r²SCAN on a slab, with HSE06 for the band edges that are marked so", "program": "our DFT code", "known_error": "In our tests on ten faces, ionisation energies were on average 0.4 eV off in HSE06 and 0.8 in r²SCAN, and up to 1.1 and 1.7 too low (MgO), and seven faces' affinities 0.3 and 0.4 eV off on average, and up to 0.9 and 1.2; the surface energy is untested."}, "notes": ["The band edges are the crystal's own, and leave out the face's states in the gap.", "The cut breaks 7.5 Pr–Sb (3.55 Å), 3.7 Pr–O (2.39 Å) and 3.7 Zn–Sb (2.71 Å) bonds per nm², besides 3.7 Pr–Pr (3.75 Å) and 3.7 Zn–Zn (2.97 Å) contacts, for the two new faces together.", "The band edges leave out the 4f levels of Pr, which may really lie in the gap and set the ionisation energy or the affinity.", "The slab is bare and stoichiometric. A learned potential (PET-OMat) chose its cut and starting positions, from which r²SCAN relaxed it, with its middle held. A reconstruction may have been missed.", "The remaining notes are on the crystal's structure and ground state.", "Pr is calculated as trivalent, with its 4f electrons held in the core, so their moment and levels are left out. Its PAW file is pslibrary's, regenerated with an added f projector that was set by agreement with VASP.", "Pr's filled 4f level can really lie above the anions' bands, and narrow the gap greatly.", "The ground state's band edges weren't searched for again with spin–orbit coupling, so its gap with that may be too wide. The ground state's two gaps alone don't show whether spin–orbit coupling has inverted the bands.", "With spin–orbit coupling a gap in r²SCAN is usually too narrow, unless the bands are inverted, so it needn't be nearer the real one than the gap without.", "The ground state's values with spin–orbit coupling are our DFT code's without it, plus the changes that VASP finds in r²SCAN, since our DFT code can't add it with our PAW files that hold 4f electrons in the core."], "caution": "Some of these results are doubtful; see the notes after them.", "values": {"surface_energy_J_per_m2": 0.59, "ionisation_energy_eV": 3.78, "electron_affinity_eV": 3.4, "ionisation_energy_hse06_eV": 3.91, "electron_affinity_hse06_eV": 3.17, "gap_at_face_eV": 0.07, "filled_surface_states_above_valence_top_eV": 0.31, "tensile_surface_stress_averaged_over_directions_N_per_m": 0.9, "outer_atoms_move_out_from_slab_middle_A": {"O": -0.2, "Zn": -0.37}}, "structure": {"origin_choice": 2, "cell": {"a": 4.198, "c": 9.61}, "sites": [["Pr", "2c", 0.25, 0.25, 0.3811], ["Zn", "2a", 0.75, 0.25, 0], ["Sb", "2c", 0.25, 0.25, 0.821], ["O", "2b", 0.75, 0.25, 0.5]], "relaxed_in": "r²SCAN", "starting_structure": "a calculated one from the Materials Project", "slab": {"atoms": 48, "thickness_A": 19.0, "surface_cell": {"a": 4.2, "b": 12.76, "gamma": 90.0}}}, "ground_state": {"method": "r²SCAN", "program": "our DFT code", "energy_above_hull_meV_per_atom": 0, "magnetic_order_without_4f_moments": "none"}, "notes_on_the_results": {"notes": ["The values leave out spin–orbit coupling, which takes the crystal's gap from 0.38 to 0.15 eV, and can move both band edges. If it inverts the bands, the real face may have states that cross the gap.", "The remaining notes are on the crystal's structure and ground state.", "Without spin–orbit coupling, a narrow gap in r²SCAN of a compound of Sb, Te, Hg or Tl can be too wide as well as too narrow."]}, "run_times": {"this_property": ["The learned potential PET-OMat, first guess at the structure, which DFT may not use (8 atoms): 12 s on 4 vCPUs (AMD EPYC).", "The learned potential PET-OMat, screening and relaxations of candidate slabs, 3 runs (at most 128 atoms): from 29 s (1 face) to 3.1 min (12 faces) on 16 vCPUs, summing to 4.2 min.", "Our DFT code, r²SCAN relaxation in a fixed cell, 9 runs (cell with vacuum): from 25 s (24 atoms, 18 k-points, 5 steps) to 88 s (48 atoms, 49 k-points, 3 steps) on 16 vCPUs, summing to 7.0 min.", "Our DFT code, r²SCAN single point, 10 runs: from 16 s (16 atoms, 700 k-points) to 97 s (48 atoms, 100 k-points, cell with vacuum) on 16 vCPUs, summing to 6.0 min.", "Our DFT code, r²SCAN single point, 9 runs: from 9 s (8 atoms, 196 k-points) to 46 s (32 atoms, 16 k-points, cell with vacuum) on 4 vCPUs (AMD EPYC), summing to 4.4 min.", "Our DFT code, r²SCAN single point with band energies, 3 runs (21 k-points, bands at 21 k-points, cell with vacuum): from 49 s (40 atoms) to 73 s (48 atoms) on 16 vCPUs (AMD EPYC), summing to 3.1 min.", "Our DFT code, r²SCAN single point with band energies (8 atoms, 147 k-points, bands at 1 k-point): 8 s on 4 vCPUs (AMD EPYC).", "Our DFT code, HSE06 single point with band energies, 2 runs (8 atoms, 147 k-points): 64 s (bands at 1 k-point) and 1.7 min (bands at 2 k-points) on 16 vCPUs (AMD EPYC).", "Our DFT code, HSE06 single point, 4 runs (cell with vacuum): from 14 min (24 atoms, 8 k-points) to 37 min (32 atoms, 16 k-points) on 16 vCPUs (AMD EPYC), summing to 96 min.", "Together these used 32 vCPU-hours.", "These runs were for 5 cuts of its faces together."]}}